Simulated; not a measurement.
{"formula": "Ta4Nb3Mo", "space_group": "P4/mmm", "property": "electric field gradients and quadrupole couplings", "method": {"name": "r²SCAN", "program": "dft", "known_error": "In our tests on 74 crystals, 83 quadrupole couplings of various elements lay typically 10% from the measured ones, and within 25% four times in five, though small ones can be far off."}, "notes": ["Spin–orbit coupling is left out, which can move the gradients at and beside Ta. In our tests it moved some heavy elements' by next to nothing, and Bi's in Bi₂Se₃ by over half."], "caution": "Some of these results are doubtful; see the notes after them.", "structure": {"cell": {"a": 3.272, "c": 13.209}, "sites": [["Ta", "2g", 0, 0, 0.1267], ["Ta", "2g", 0, 0, 0.3814], ["Nb", "1c", 0.5, 0.5, 0], ["Nb", "2h", 0.5, 0.5, 0.252], ["Mo", "1d", 0.5, 0.5, 0.5]], "relaxed_in": "r²SCAN", "starting_structure": "a calculated one from the Alexandria database"}, "values": {"sites": null}, "ground_state": {"method": "r²SCAN", "program": "dft", "energy_above_hull_meV_per_atom": 22, "magnetic_order": "none"}, "notes_on_the_results": {"notes": ["The gradients are for atoms at rest. Vzz is the tensor's principal value of largest size, in 10²¹ V/m², and η its asymmetry. C_Q is the size of eQVzz/h, for ⁹³Nb, which has spin 9/2 and Q = −320 mb (Stone, IAEA, INDC(NDS)-0833, 2021). A site's number counts its element's sites in the structure's order. None is given as a value, since a gradient at Nb didn't settle.", "The gradient at Nb1 didn't settle, since its Vzz of about −0.10 changes by 0.08 on a coarser mesh of k-points.", "At Nb2, Vzz = +0.108 along c and η = 0, so ⁹³Nb has C_Q = 0.838 MHz and its highest NQR line at 0.140 MHz. A coarser mesh of k-points changes it by 35%.", "By Löwdin's projections, Nb2's d orbitals hold 4.41 electrons, and dxy + dx²−y² − (dxz + dyz)/2 − dz² is 0.00, with z along the axis of Vzz. These counts move charge from anions to cations, so they compare only between sites with like neighbours, and to about 0.03 electron. A positive imbalance makes Vzz more positive, but uneven p orbitals, which aren't counted, often outweigh it.", "Vzz at other sites: Ta1 +3.30, Ta2 −1.29, Mo −1.14.", "At another element's site that isn't called unsure, a coarser mesh of k-points may change the gradient by up to a quarter, or by 0.04 × 10²¹ V/m² where it is small."]}, "run_times": {"this_property": ["r²SCAN single point with electric field gradients (8 atoms, 2,704 k-points): 12 s on 16 vCPUs (AMD EPYC).", "r²SCAN single point with electric field gradients (8 atoms, 1,350 k-points): 23 s on 4 vCPUs (AMD EPYC).", "r²SCAN single point (8 atoms, 676 k-points): 17 s on 4 vCPUs (AMD EPYC).", "Together these used 5.9 vCPU-minutes."]}}